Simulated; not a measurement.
{"formula": "Tl2PbMo2O8", "space_group": "R-3m", "property": "phonon spectrum", "method": {"name": "harmonic phonons by finite displacements in r²SCAN", "program": "Our DFT code for the forces and phonopy 4.13 for the interpolation, with our own scripts for the force constants and sums", "known_error": "In our tests of r²SCAN, 11 of 136 crystals with a measured structure had an imaginary mode, and in 7 crystals whose lowest mode was at 20i to 73i cm⁻¹, VASP's lay within 9 cm⁻¹ of it."}, "notes": ["The force constants are from frozen waves at 4 distinct wavevectors, on a superlattice that is at least 12 Å across.", "The LO–TO splitting is from Born charges and ε∞ found by perturbation theory in our DFT code with r²SCAN.", "The optical frequencies at Γ are without the shift of the longitudinal modes.", "The zone's boundary is listed only where a wave doubles the cell.", "The dispersion's lines are in the reciprocal axes of the conventional cell, and run from Γ up to the wave that doubles the primitive cell. A point with * is interpolated, which is least sure for the lowest branches, and can make a real mode imaginary. At ζ = 0 the longitudinal modes have their shift for that direction.", "A negative frequency is an imaginary one.", "Wavevectors q are in the reciprocal axes of the conventional cell.", "The vibrations are calculated without spin–orbit coupling, which can shift them with such heavy atoms.", "The remaining notes are on the crystal's structure and ground state.", "In a wide-gap oxide of Ti, V, Nb, Ta, Mo or W, the gap in r²SCAN is typically 0 to 15% below the measured edge of absorption, by our tests.", "With spin–orbit coupling a gap in r²SCAN is usually too narrow, so it needn't be nearer the real one than the gap without."], "caution": "Some of these results are doubtful; see the notes after them.", "values": {"has_imaginary_modes": true, "most_imaginary_frequency_cm-1": -87, "most_imaginary_at": "q = (1/2, 0, 1/2)", "highest_frequency_cm-1": 943, "optical_frequencies_at_gamma_cm-1": [-52, -52, 32, 32, 40, 45, 45, 48, 64, 64, 79, 86, 86, 89, 94, 99, 99, 110, 296, 296, 299, 299, 301, 301, 302, 333, 333, 366, 778, 778, 787, 787, 826, 842, 915, 923], "highest_longitudinal_frequency_at_gamma_cm-1": 943, "frequencies_at_zone_boundary_cm-1": {"q = (1/2, 0, 1/2)": [-87, -68, 20, 27, 31, 35, 36, 42, 43, 50, 53, 58, 76, 80, 84, 94, 96, 100, 129, 149, 153, 278, 287, 288, 304, 307, 314, 320, 329, 332, 350, 777, 786, 796, 831, 835, 867, 916, 921], "q = (0, 1/2, 1)": [-84, -64, 19, 26, 30, 31, 32, 48, 49, 50, 56, 59, 76, 84, 96, 99, 99, 100, 124, 142, 156, 280, 287, 289, 302, 305, 309, 312, 334, 335, 345, 773, 789, 800, 836, 848, 856, 915, 921], "q = (0, 0, 3/2)": [-74, -74, 14, 14, 24, 24, 32, 46, 46, 60, 60, 60, 80, 80, 82, 89, 94, 106, 106, 125, 126, 291, 291, 301, 301, 301, 301, 327, 338, 338, 363, 772, 772, 793, 793, 855, 869, 912, 941]}, "dispersion_cm-1": {"(ζ, 0, 0)": {"ζ = 0": [-52, -52, 0, 0, 0, 32, 37, 40, 45, 45, 48, 64, 64, 79, 86, 89, 94, 99, 99, 110, 146, 296, 296, 299, 299, 301, 302, 306, 333, 333, 366, 778, 787, 787, 826, 842, 873, 915, 923], "ζ = 5/8*": [-87, -62, -15, 17, 27, 37, 38, 42, 45, 50, 55, 58, 75, 80, 85, 99, 100, 107, 122, 141, 151, 282, 289, 290, 297, 304, 315, 322, 331, 333, 347, 776, 787, 799, 827, 842, 861, 915, 925], "ζ = 3/4*": [-83, -56, -26, 12, 26, 33, 35, 43, 44, 49, 59, 63, 74, 78, 78, 101, 103, 110, 121, 126, 141, 287, 289, 294, 296, 304, 306, 329, 333, 334, 350, 775, 789, 796, 813, 847, 861, 914, 931], "ζ = 3/2": [-84, -64, 19, 26, 30, 31, 32, 48, 49, 50, 56, 59, 76, 84, 96, 99, 99, 100, 124, 142, 156, 280, 287, 289, 302, 305, 309, 312, 334, 335, 345, 773, 789, 800, 836, 848, 856, 915, 921]}, "(ζ, ζ, 0)": {"ζ = 0": [-52, -52, 0, 0, 0, 32, 37, 40, 45, 45, 48, 64, 64, 79, 86, 89, 94, 99, 99, 110, 146, 296, 296, 299, 299, 301, 302, 306, 333, 333, 366, 778, 787, 787, 826, 842, 873, 915, 923], "ζ = 1/3*": [-66, -49, -47, 16, 26, 32, 32, 49, 49, 50, 60, 65, 68, 84, 93, 95, 104, 106, 134, 135, 138, 285, 291, 297, 302, 307, 308, 317, 321, 331, 349, 779, 780, 802, 836, 844, 859, 916, 918], "ζ = 1/2": [-84, -64, 19, 26, 30, 31, 32, 48, 49, 50, 56, 59, 76, 84, 96, 99, 99, 100, 124, 142, 156, 280, 287, 289, 302, 305, 309, 312, 334, 335, 345, 773, 789, 800, 836, 848, 856, 915, 921]}, "(0, 0, ζ)": {"ζ = 0": [-52, -52, 0, 0, 0, 32, 32, 45, 45, 48, 64, 64, 73, 86, 86, 89, 94, 99, 99, 110, 138, 296, 296, 299, 299, 301, 301, 320, 333, 333, 366, 778, 778, 787, 787, 842, 867, 915, 943], "ζ = 3/4*": [-64, -64, 6, 6, 29, 29, 34, 46, 46, 46, 62, 62, 78, 82, 82, 89, 94, 103, 103, 117, 133, 293, 293, 300, 300, 301, 301, 324, 336, 336, 365, 774, 774, 791, 791, 848, 868, 914, 942], "ζ = 3/2": [-74, -74, 14, 14, 24, 24, 32, 46, 46, 60, 60, 60, 80, 80, 82, 89, 94, 106, 106, 125, 126, 291, 291, 301, 301, 301, 301, 327, 338, 338, 363, 772, 772, 793, 793, 855, 869, 912, 941]}}, "density_of_states": {"bin_width_cm-1": 50, "percent_of_modes": [17, 18, 11, 1, 0, 10, 15, 1, 0, 0, 0, 0, 0, 0, 0, 7, 5, 3, 5], "percent_imaginary": 7.1}, "mean_frequency_cm-1": null, "zero_point_energy_meV_per_atom": null, "vibrational_entropy_J_per_K_mol_atoms": null, "isochoric_heat_capacity_J_per_K_mol_atoms": null}, "structure": {"cell": {"a": 6.05, "c": 21.601}, "sites": [["Tl", "6c", 0, 0, 0.1922], ["Pb", "3a", 0, 0, 0], ["Mo", "6c", 0, 0, 0.3948], ["O", "6c", 0, 0, 0.314], ["O", "18h", 0.1612, 0.8388, 0.5794]], "relaxed_in": "r²SCAN", "starting_structure": "a calculated one from the Materials Cloud three-dimensional crystals database, as copied in the data set Massive Atomic Diversity"}, "ground_state": {"method": "r²SCAN", "program": "our DFT code", "energy_above_hull_meV_per_atom": 25, "magnetic_order": "none"}, "notes_on_the_results": {"notes": ["There are imaginary modes at 4 of the 4 wavevectors that were calculated. The lowest calculated mode is 87i cm⁻¹ at q = (1/2, 0, 1/2). It has 95% of its kinetic energy on O. O moves furthest. So the crystal would distort at 0 K, unless zero-point motion prevents it. Heat can make such a structure stable, which harmonic phonons can't show.", "The sums over the modes don't count as values, since they need every mode to be real. With every imaginary mode, which is 7.1% of all, taken as a real one of the same size, the sums over the zone give a mean frequency of 290 cm⁻¹, a zero-point energy of 54.0 meV per atom, and at 298 K an entropy of 35.1 and a heat capacity of 20.1 J/(K·mol of atoms). The lowest gap in the spectrum runs from 156 to 278 cm⁻¹."]}, "run_times": {"this_property": ["Our DFT code, r²SCAN single point, 13 runs (13 atoms, 4×4×4 k-mesh): 8 to 23 s each on 4 vCPUs (AMD EPYC), summing to 3.6 min.", "Our DFT code, r²SCAN single point, 32 runs (26 atoms, 32 k-points): 8 to 17 s each on 16 vCPUs (AMD EPYC), summing to 6.6 min.", "Our DFT code, r²SCAN DFPT permittivity and Born charges with their ground state (13 atoms, 50 k-points, further k-points of its own for the field's response): 10 s on 16 vCPUs (AMD EPYC).", "phonopy, phonon spectrum and thermal properties from given force constants (13 atoms): 3 s on 4 vCPUs (AMD EPYC).", "phonopy, phonon density of states from given force constants (13 atoms): 2 s on 4 vCPUs (AMD EPYC).", "phonopy, phonon dispersion from given force constants (13 atoms): 1 s on 4 vCPUs (AMD EPYC).", "Together these used 2.1 vCPU-hours."]}}